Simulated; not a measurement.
{"formula": "Rb2S", "space_group": "Fm-3m", "property": "relaxed structure and ground state", "method": {"name": "r²SCAN0", "program": "dft", "in_general": "The crystal is relaxed with density functional theory in a plane-wave PAW code, using r²SCAN0, a hybrid of r²SCAN with a quarter of exact exchange, with spin. DFT starts from a learned potential's guess (PET-MAD or PET-OMat) where that lies near the starting structure, and from the starting structure too where the guess goes far. A few collinear magnetic orders are tried wherever a moment survives, and the relaxation keeps the starting symmetry unless such an order lowers it. All this is at 0 K, for perfectly ordered crystals, without zero-point energy, spin–orbit coupling, a Hubbard U or long-range dispersion forces. Here r²SCAN relaxes each crystal first and searches its magnetic orders. r²SCAN0 then relaxes it again on a coarser k-mesh, and its energy is corrected to the usual mesh by the change that r²SCAN shows between the two. In HSE06, where we tested it, that leaves an error of about 2 meV per atom in an insulator, and up to 20 in a metal. Where both functionals give a crystal no moments and a gap of over 0.15 eV, and r²SCAN shows that the coarser mesh displaces its structure, that is corrected in the same way."}, "structure": {"cell": {"a": 7.746}, "sites": [["Rb", "8c", 0.25, 0.25, 0.25], ["S", "4a", 0, 0, 0]], "relaxed_in": "r²SCAN0", "starting_structure": "a measured one from the Crystallography Open Database", "before_relaxation": {"space_group": "Fm-3m", "cell": {"a": 7.65}, "sites": [["Rb", "8c", 0.25, 0.25, 0.25], ["S", "4a", 0, 0, 0]]}}, "values": {"volume_Å3_per_atom": 38.74, "density_g_per_cm3": 2.9, "formation_energy_eV_per_atom": -1.238, "band_gap_eV": 3.77, "least_direct_gap_eV": 4.17, "magnetic_order": "none"}, "measured": ["Measured at an unlisted temperature: a = 7.650 Å (Wyckoff, Crystal Structures, volume 1, 1963; COD 9009068). The relaxed volume is 3.8% larger."], "notes_on_the_results": {"notes": ["Relaxed Rb₂S: space group Fm-3m, 3 atoms in the primitive cell, 38.74 Å³ per atom, 2.90 g/cm³", "Neighbours: Rb has 4 S at 3.35 Å [RbS₄ tetrahedron]. S has 8 Rb at 3.35 Å [SRb₈ cube]. The shortest Rb–Rb distance is 3.87 Å.", "Formation energy: −1.238 eV per atom, from bcc Rb (space group Im-3m) and orthorhombic S₈ (space group Fddd).", "Magnetism: no moments.", "r²SCAN had relaxed the crystal to 39.09 Å³ per atom.", "Band gap (r²SCAN0): 3.77 eV, indirect, from X to Γ. The least direct gap is 4.17 eV, at Γ. On this structure r²SCAN's gap is 2.38 eV, and its least direct gap is 2.76 eV."]}, "run_times": {"this_calculation": ["r²SCAN single point, 3 runs (3 atoms): from 3 s (5×5×5 k-mesh, spin-polarised) to 3 s (4×4×4 k-mesh) on 4 vCPUs (AMD EPYC), summing to 9 s.", "r²SCAN relaxation, 2 runs (3 atoms): 3 s (5×5×5 k-mesh, 4 steps) and 4 s (7×7×7 k-mesh, 2 steps) on 4 vCPUs (AMD EPYC).", "r²SCAN0 relaxation (3 atoms, 4×4×4 k-mesh, 4 steps): 9 s on 16 vCPUs (AMD EPYC).", "r²SCAN single point with band energies, 2 runs (3 atoms, 5×5×5 k-mesh): 3 s (bands at 33 k-points) and 3 s (bands at 6 k-points) on 4 vCPUs (AMD EPYC).", "r²SCAN0 single point with band energies (3 atoms, 5×5×5 k-mesh, bands at 1 k-point): 12 s on 16 vCPUs (AMD EPYC).", "Together these used 7.1 vCPU-minutes."]}}